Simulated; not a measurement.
{"formula": "Sr2Ni3RhAs4", "space_group": "P-4m2", "property": "plasma frequency and Fermi velocity", "method": {"name": "r²SCAN", "program": "The DFT code and BoltzTraP2 26.3.1", "known_error": "In our tests on 28 metals, its plasma frequencies missed the measured ones by 13% in the median and were mostly too high, most of all in the magnets Fe and FeSn, at 1.7 and 2.6 times the measured."}, "notes": ["BoltzTraP2 interpolated the bands from 1056 irreducible k-points. The sums over the Fermi surface are at 300 K, without spin–orbit coupling. The plasma frequency is Drude's, unscreened. All electrons are taken to have one mean free path λ, which isn't calculated. Correlations that make electrons heavier are left out.", "These are the figures of the magnetic order that is given, and can change much with that order.", "The remaining notes are on the crystal's structure and ground state.", "r²SCAN can give a metal moments that are too large, or that the real one lacks, and can choose the wrong order."], "caution": "The crystal's structure or ground state is in some doubt; see the notes after the results.", "values": {"plasma_frequency_eV": 3.28, "rms_fermi_velocity_1e5_m_per_s": 3.6, "resistivity_times_mean_free_path_1e-16_ohm_m2": 20.3, "lowest_plasma_frequency_eV": 2.27, "highest_plasma_frequency_eV": 3.68, "resistivity_times_mean_free_path_along_best_axis_1e-16_ohm_m2": 15.8, "resistivity_times_mean_free_path_along_worst_axis_1e-16_ohm_m2": 47.3}, "structure": {"cell": {"a": 4.234, "c": 9.796}, "sites": [["Sr", "2g", 0, 0.5, 0.2546], ["Ni", "1a", 0, 0, 0], ["Ni", "2g", 0, 0.5, 0.6145], ["Rh", "1b", 0.5, 0.5, 0], ["As", "1c", 0.5, 0.5, 0.5], ["As", "1d", 0, 0, 0.5], ["As", "2g", 0, 0.5, 0.8635]], "relaxed_in": "r²SCAN", "starting_structure": "a calculated one from the Alexandria database"}, "ground_state": {"method": "r²SCAN", "program": "dft", "energy_above_hull_meV_per_atom": 35, "magnetic_order": "antiferromagnetic", "kind_of_order_is_decided_in_this_method": false}, "notes_on_the_results": {"notes": ["The plasma frequency is 3.68 eV in the ab plane and 2.27 along c, with a root mean square of 3.28. On their own k-mesh, these sums have 0.56 states per eV and atom at the Fermi level.", "The resistivity times λ is 15.8 × 10⁻¹⁶ Ω m² in the ab plane and 47.3 along c, with a harmonic mean of 20.3.", "The remaining notes are on the crystal's structure and ground state.", "The magnetic order is undecided, since the lowest states are too close to rank with confidence."]}, "run_times": {"this_property": ["r²SCAN single point with band energies, 12 runs (20 atoms, 288 k-points, spin-polarised): from 65 s (bands at 77 k-points) to 8.2 min (bands at 320 k-points) on 16 vCPUs, summing to 51 min.", "BoltzTraP2, band interpolation and Boltzmann transport, 5 runs (20 atoms, 24 bands): from 6 s (77 irreducible k-points) to 20 s (1,056 irreducible k-points) on 4 vCPUs (AMD EPYC), summing to 54 s.", "Together these used 14 vCPU-hours."]}}